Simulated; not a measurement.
{"fragment": "AlCl2", "formula": "AlCl2", "face": "Cu(111)", "about": "Part of a network of reactions for the thermal atomic layer deposition of Cu on itself. The slab was cut from the crystal at rev-vdW-DF2's lattice (a = 3.608 Å), and is 6.2 Å thick, with its lowest 50% of atoms held. In rev-vdW-DF2's tests of this slab with Cl, CO and an adatom, a finer k-mesh than the energies' moved an energy of adsorption by up to 0.02 eV (1.4%), a wider cell (where the site was the same) by 0.03 eV (2.2%), and more held layers by 0.04 eV (3.0%), where the percentages are of those energies' mean size.", "method": "Plane-wave PAW DFT. rev-vdW-DF2 made the structures and vibrations, from starts that learned potentials proposed, and r²SCAN+rVV10, optB88-vdW and RPBE are single points on those structures. optB88-vdW is close kin to rev-vdW-DF2, so their agreement shows little, and RPBE has no dispersion, so it binds large fragments too weakly. A star marks what is adsorbed. Each fragment is alone in its cell on a clean face, where a film that grows is crowded and rough. Energies are electronic, with no zero-point energy unless they say so. The slab is Cu64, with its lowest 32 atoms held, in a cell of 0.90 nm² by 22.5 Å, with a dipole correction. Its k-mesh is 2×2 shifted for structures and 4×4 shifted for energies, which are extrapolated from a Gaussian smearing of 0.2 eV. Each energy had a search for lower electronic states. rev-vdW-DF2's also tested for a magnet, and the other methods have spin only where it found one. Free molecules and solids were relaxed in rev-vdW-DF2 too, in cells and meshes of their own, and each method has one cutoff for them and the slab. Atoms count as bonded within 1.22 times the sum of their covalent radii plus 0.1 Å, and hollows of different stacking aren't told apart. Wavenumbers are with the slab held still, so by the reduced mass the stretch of a bond to one of its atoms is too low, by up to about half where that atom is much the lighter.", "search": "The learned potential PET-MAD relaxed 112 starts, which were made by docking it at random sites. It then tried 64 changes to the lowest. Another learned potential relaxed 144 more starts. DFT relaxed 5 of the proposed structures.", "known_errors": ["Against 9 binding energies of H, O and small molecules on Ru, Rh and Ir, derived from measurements, the mean absolute error was 0.33 eV (29% of the mean size) in rev-vdW-DF2, 0.49 (43%) in r²SCAN+rVV10, 0.33 (29%) in optB88-vdW and 0.29 (25%) in RPBE. In rev-vdW-DF2, all of them were too strong. RPBE's error is mostly that of NH₃ and two alkanes, which it binds too weakly or not at all. In rev-vdW-DF2, 7 differences between them of over 0.2 eV (0.61 on average) were 25% off, and 100% had the right sign. So rev-vdW-DF2 missed our pass mark (0.2 eV and 25%, with differences under 50% off and 85% right in sign). Trends between faces are barely tested. No measured case had a halogen, a precursor or a large ligand, or was on Mo or a compound.", "In all 26 whole reactions that were checked against tabulated enthalpies (of metal halides, carbonyls and RuO₄), all four methods put the way from the gaseous precursor to the film too far uphill, by a mean 1.6 to 1.9 eV a molecule (47% to 57% of the mean size). Their spread doesn't show this error, and how it's shared among the steps is unknown.", "A random 75 early fragments were searched again, about three times as hard and from another seed. In rev-vdW-DF2 that found a state over 0.1 eV lower (3% of a mean formation energy) in 6 of them, by at most 0.8 eV. The larger ones among them had had about 50 to 65 starts on PET-MAD, where later ones have 112."], "first_starts_that_became_something_else_on_PET-MAD": {"AlCl* + Cl*": 4}, "formation_energy_eV": {"reaction": "Al(solid) + 2 HCl(g) → AlCl2* + H2(g)", "rev-vdW-DF2": -3.05, "r²SCAN+rVV10": -3.33, "optB88-vdW": -3.29, "RPBE": -2.37, "range": "0.96 eV, 32% of their mean size (0.28 eV without RPBE)", "signs": "agree"}, "in_rev-vdW-DF2": {"bonded": "Al to 3 Cu; Cl to 1 Cu", "bonds_to_the_slab_Å": {"Al1–Cu(s)": [2.44, 2.44, 2.86], "Cl3–Cu(s)": [2.62]}, "own_bonds_Å": {"Al1–Cl2": 2.11, "Al1–Cl3": 2.2}, "bader_charge_e": 0.37, "bader_charges_e": {"Al1": 1.91, "Cl2": -0.8, "Cl3": -0.74}, "work_function_eV": {"clean": 5.02, "with_it": 5.53}, "d_band_centre_of_the_bonded_atoms_when_clean_eV": -2.44, "largest_move_of_a_slab_atom_Å": 0.12, "wavenumbers_cm-1": "27 28 47 49 111 129 199 397 520", "poses_and_their_eV_above_it_on_the_structures_mesh": [["Al to 3 Cu; Cl to 1 Cu", 0.0], ["Al to 3 Cu; Cl to 1 Cu", 0.02]], "structure_Å": "Al1 0.00 0.00 2.02; Cl2 1.20 -0.67 3.63; Cl3 -1.81 1.03 2.73; Cu(s) -0.73 -1.09 -0.04; Cu(s) 1.79 -1.04 0.05; Cu(s) 0.57 1.16 -0.04; Cu(s) -2.02 1.16 0.11"}, "run_times": ["a search for a fragment's poses with the learned potential PET-MAD (67 atoms): 382 s on 16 vCPUs (AMD EPYC).", "relaxations with a learned potential, and not DFT (67 atoms): 14 s on one shared H100.", "rev-vdW-DF2 relaxation of a slab, 6 runs (64 to 67 atoms): 33 to 477 s each on 16 vCPUs (AMD EPYC, Intel Xeon).", "rev-vdW-DF2 single point on a slab, with a search for lower electronic states, 3 runs (64 to 67 atoms): 61 to 441 s each on 16 vCPUs (AMD EPYC, Intel Xeon).", "r²SCAN+rVV10 single point on a slab, with a search for lower electronic states, 2 runs (64 to 67 atoms): 156 to 741 s each on 16 vCPUs (AMD EPYC, Intel Xeon).", "optB88-vdW single point on a slab, with a search for lower electronic states, 2 runs (64 to 67 atoms): 51 to 114 s each on 16 vCPUs (AMD EPYC, Intel Xeon).", "RPBE single point on a slab, with a search for lower electronic states, 2 runs (64 to 67 atoms): 42 to 60 s each on 16 vCPUs (AMD EPYC).", "rev-vdW-DF2 force constants of an adsorbate by finite differences in the DFT code (67 atoms): 202 s on 16 vCPUs (Intel Xeon)."]}